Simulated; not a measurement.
{"formula": "GeSe", "space_group": "Pnma", "property": "dielectric response", "method": {"name": "r²SCAN perturbation theory for the field, and r²SCAN+rVV10 finite displacements for the vibrations, at 0 K", "program": "dft", "known_error": "In our tests against measurements, in r²SCAN, electronic permittivities of main-group and closed-shell compounds were typically 4% too high (65 crystals), and static ones under 20 were 4% off (85, mostly measured at room temperature)."}, "notes": ["In our tests on crystals that have gaps under 1.5 eV and no Pb or Bi, the electronic permittivity was up to 40% off.", "The indices and the reflectance, at normal incidence, hold well below the gap and above the vibrations, and the polarisability is by Clausius and Mossotti's relation. A single permittivity is a mean over directions, and the single index and the reflectance follow from the mean electronic permittivity. The principal indices are listed lowest first, and the birefringence is their spread.", "Tensors have x along a and y in the plane of a and b, and a Born tensor is that of the atom at its site's listed position, with a row for each direction of the field.", "The listed frequencies are harmonic, at Γ and transverse, with each degenerate set given once. Stability away from Γ wasn't calculated.", "The remaining notes are on the crystal's structure and ground state.", "A real form can lie above another if it is made at high pressure or temperature. DFT can also misrank two forms, as r²SCAN puts rutile above anatase, and hcp Co above bcc."], "caution": "The crystal's structure or ground state is in some doubt; see the notes after the results.", "values": {"static_permittivity": 19.1, "electronic_permittivity": 12.7, "ionic_permittivity": 6.43, "refractive_index": 3.56, "principal_refractive_indices": [3.483, 3.53, 3.673], "birefringence": 0.19, "reflectance_below_the_gap": 0.315, "electronic_polarisability_Å3_per_formula_unit": 8.99, "static_permittivity_tensor": [[17.2, 0, 0], [0, 22.4, 0], [0, 0, 17.7]], "electronic_permittivity_tensor": [[12.1, 0, 0], [0, 13.5, 0], [0, 0, 12.5]], "born_charges_e": [{"site": "Ge", "mean": 2.59, "tensor": [[2.44, 0, 0.04], [0, 2.96, 0], [-0.79, 0, 2.39]]}, {"site": "Se", "mean": -2.59, "tensor": [[-2.44, 0, 0.68], [0, -2.96, 0], [0.93, 0, -2.39]]}], "infrared_active_frequencies_cm-1": [81, 90, 164, 178, 190, 201, 214], "permittivity_that_each_adds": [0.29, 0.25, 2.98, 0.28, 1.21, 1.18, 0.24], "other_optical_frequencies_cm-1": [35, 35, 58, 78, 80, 83, 104, 166, 169, 172, 180, 205, 208, 236], "highest_polar_longitudinal_frequency_cm-1": 231}, "measured": ["Measured on GeSe (gamma, hexagonal layered, P63mc): highest zone-centre phonon 269 cm⁻¹ (Raman spectroscopy).", "Measured: refractive index 4.25 (at 589 nm)."], "structure": {"cell": {"a": 10.957, "b": 3.798, "c": 4.547}, "sites": [["Ge", "4c", 0.1242, 0.25, 0.1164], ["Se", "4c", 0.3518, 0.25, 0.9896]], "relaxed_in": "r²SCAN+rVV10", "starting_structure": "a measured one from the Crystallography Open Database"}, "ground_state": {"method": "r²SCAN+rVV10", "program": "dft", "energy_above_hull_meV_per_atom": 29, "magnetic_order": "none"}, "notes_on_the_results": {"notes": ["Light that passes straight through the layers has indices of 3.530 and 3.673, which differ by 0.143.", "Of the 6.43 that the ions add to the mean permittivity, 2.98 comes from the vibration at 164 cm⁻¹ (kinetic energy 52% Ge and 48% Se), 1.21 from that at 190 cm⁻¹ (51% Se and 49% Ge) and 1.18 from that at 201 cm⁻¹ (53% Ge and 47% Se). The lowest vibration that adds 0.1 or more is at 81 cm⁻¹ (54% Se and 46% Ge), and adds 0.29. The polar vibrations' mean frequency, weighted by what each adds and taken over inverse squares, is 157 cm⁻¹.", "The lowest optical vibration's kinetic energy is 51% Ge and 49% Se, and the highest one's 51% Ge and 49% Se.", "The structure's symmetry forbids piezoelectricity.", "The remaining notes are on the crystal's structure and ground state.", "The crystal lies 29 meV per atom above another structure of this formula, one from Alexandria in space group R-3m.", "At its size, the gap in r²SCAN+rVV10 is typically 20 to 40% too narrow, by our tests, and can be under half the real one."]}, "run_times": {"this_property": ["r²SCAN+rVV10 finite-difference Γ-point phonons with their ground state (8 atoms, 120 k-points): 2.5 min on 16 vCPUs (AMD EPYC).", "r²SCAN DFPT permittivity and Born charges with their ground state (8 atoms, 120 k-points, 288-point k-mesh for the field's response in a reduced basis): 3.1 min on 16 vCPUs (AMD EPYC).", "Together these used 90 vCPU-minutes."]}}